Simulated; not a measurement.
{"step": "Zr(CH3O)(MeCp)2(CH3)* + H* → Zr(CH3O)(MeCp)(CH3)* + MeCpH*", "abbreviations": {"MeCpH": "1-methylcyclopentadiene, C6H8", "MeCp": "methylcyclopentadienyl, C6H7"}, "face": "ZrSi₂(021)", "about": "Part of a network of reactions for the thermal atomic layer deposition of ZrSi2 on itself. The slab was cut from the crystal at rev-vdW-DF2's lattice (a = 3.698, b = 14.789, c = 3.674 Å), and is 8.9 Å thick, with its lowest 56% of atoms held and Si outermost. In rev-vdW-DF2 it had the lowest surface energy, by only 2.8%, of 36 endings of 9 low-index faces that aren't polar, each in its smallest cell, at chemical potentials midway between those of the film's equilibria with its two neighbouring solids. In rev-vdW-DF2's tests of this slab with Cl, CO and an adatom, a finer k-mesh than the energies' moved an energy of adsorption by up to 0.02 eV (1.3%), a wider cell (where the site was the same) by 0.03 eV (2.3%), and more held layers by 0.10 eV (7.1%), where the percentages are of those energies' mean size. By rev-vdW-DF2's static energies this ending would take up more Si even at the film's Si-poor limit, so a lone fragment here binds to a face that would probably be partly covered.", "method": "Plane-wave PAW DFT in our DFT code. rev-vdW-DF2 made the structures and vibrations, from starts that learned potentials proposed, and r²SCAN+rVV10, optB88-vdW and RPBE are single points on those structures. optB88-vdW is close kin to rev-vdW-DF2, so their agreement shows little, and RPBE has no dispersion, so it binds large fragments too weakly. A star marks what is adsorbed. Each fragment is alone in its cell on a clean face, where a film that grows is crowded and rough. Energies are electronic, with no zero-point energy unless they say so. The slab is Zr30Si60, with its lowest 50 atoms held, in a cell of 1.53 nm² by 30 Å, with a dipole correction. Its k-mesh is 2×2 shifted for structures and 2×2 shifted for energies, which are extrapolated from a Gaussian smearing of 0.2 eV. Each energy had a search for lower electronic states. rev-vdW-DF2's also tested for a magnet, and the other methods have spin only where it found one. Wavenumbers are with the slab held still, so by the reduced mass the stretch of a bond to one of its atoms is too low, by up to about half where that atom is much the lighter. Reactants and products are each at their lowest found, and apart, from runs that aren't among those timed here. For a metal complex that any cycle doses, a whole silane, H2, O2, O3 and N2O, that is only among the forms in which it lands from the gas. Atoms count as bonded within 1.22 times the sum of their covalent radii plus 0.1 Å, and hollows of different stacking aren't told apart.", "search": "The learned potential PET-MAD began 64 scans, and refined the lowest. Another learned potential climbed from 32 copies of the lowest tops. DFT tried 3 of the lowest paths, and a lower one may exist. Moves between sites and conformers are taken to be faster than the step. One calculator jumped between all these structures, which is the likely cause of any warning on its trajectory's energy.", "known_errors": ["Against 15 barriers of small molecules on Ru, Rh, Ir and NiAl, derived from measurements (three are those of functionals that match molecular beams, one of them RPBE), the mean absolute error was 0.41 eV (46% of the mean size) in rev-vdW-DF2, 0.50 (55%) in r²SCAN+rVV10, 0.35 (39%) in optB88-vdW and 0.16 (18%) in RPBE. On average rev-vdW-DF2 put the 7 from the gas 0.56 eV (77%) too low, the 5 splittings on the surface 0.29 eV (31%) too low and the 3 recombinations 0.28 eV (22%) too high. In rev-vdW-DF2, 29 differences between them of over 0.2 eV (0.87 on average) were 58% off, and 86% had the right sign. So rev-vdW-DF2 missed our pass mark (0.2 eV and 25%, with differences under 50% off and 85% right in sign). RPBE met it. Trends between faces are barely tested. No measured case had a halogen, a precursor or a large ligand, or was on Mo or a silicide.", "In all 26 whole reactions that were checked against tabulated enthalpies (of metal halides, carbonyls and RuO₄), all four methods put the way from the gaseous precursor to the film too far uphill, by a mean 1.6 to 1.9 eV a molecule (47% to 57% of the mean size). Their spread doesn't show this error, and how it's shared among the steps is unknown.", "A random 162 steps were searched again on PET-MAD alone, about three times as hard and from another seed. In rev-vdW-DF2 its top was over 0.1 eV lower (about 14% of a typical barrier) in 24, and that much higher in 11. Only 10 of the lower ones were converged saddles that lead to the products, and those were at most 0.5 eV lower.", "As a test of the program alone, VASP made r²SCAN+rVV10 single points on the same structures for 1099 steps of smaller fragments without spin. Its barriers differed from our DFT code's by a mean 0.004 eV (0.6% of their mean size), and by at most 0.03."], "outcome": "On the lowest proposed path DFT couldn't converge this step's saddle, so the barrier is only an estimate, which may be too high or too low. The top is no stationary point: DFT relaxed it with its reacting coordinates held where PET-MAD's path was highest, and with springs on any other bond within the adsorbate that was about to part. Its distances from the slab were held too, as a first relaxation slid away from that point or was otherwise unsound. ", "reaction_energy_eV": {"rev-vdW-DF2": -0.58, "r²SCAN+rVV10": -0.52, "optB88-vdW": -0.44, "RPBE": 0.47, "range": "1.05 eV, 209% of their mean size (0.14 eV without RPBE)", "signs": "differ, but only by RPBE's"}, "in_rev-vdW-DF2": {"apart": {"Zr(CH3O)(MeCp)2(CH3)*": "C to 1 Si and 1 Zr; H to 1 Zr", "H*": "H to 1 Si and 1 Zr", "Zr(CH3O)(MeCp)(CH3)*": "Zr to 3 Si and 3 Zr; C to 1 Zr; H to 1 Zr; O to 1 Zr", "MeCpH*": "C to 1 Si (×2)"}, "at_the_top": {"bonds_to_the_slab_Å": {"C2–Si(s)": [1.94], "C2–Zr(s)": [2.8], "H4–Zr(s)": [2.35], "H37–Si(s)": [1.69], "H37–Zr(s)": [2.0]}, "own_bonds_Å": {"Zr1–C2": 2.61, "Zr1–H3": 2.3, "Zr1–H5": 2.26, "Zr1–C10": 2.47, "C6–C10": 1.5, "Zr1–C11": 2.44, "C10–C11": 1.43, "Zr1–C13": 2.51, "C11–C13": 1.43, "Zr1–C15": 2.55, "C13–C15": 1.41, "Zr1–C17": 2.51, "C10–C17": 1.42, "C15–C17": 1.43, "C19–C23": 1.5, "C23–C24": 1.39, "Zr1–C26": 2.51, "C24–C26": 1.45, "C26–C28": 1.44, "C23–C30": 1.43, "C28–C30": 1.39, "Zr1–O36": 1.89, "C32–O36": 1.4}, "bader_charge_e": -0.8, "bader_charges_e": {"Zr1": 2.09, "C2": -0.81, "C6": 0.04, "C10": -0.12, "C11": -0.2, "C13": -0.14, "C15": -0.15, "C17": -0.17, "C19": 0.02, "C23": -0.03, "C24": -0.12, "C26": -0.32, "C28": -0.11, "C30": -0.06, "C32": 0.52, "O36": -1.15}, "work_function_eV": {"clean": 4.93, "with_it": 3.58}, "d_band_centre_of_the_bonded_atoms_when_clean_eV": 1.3, "largest_move_of_a_slab_atom_Å": 0.2, "wavenumbers_cm-1": "66i 13 22 30 34 45 57 66 73 80 97 110 113 121 127 162 163 176 191 209 228 258 270 292 309 325 327 374 422 510 516 522 596 599 601 605 624 625 687 691 708 769 789 798 827 834 839 862 894 912 920 946 955 968 1000 1010 1015 1018 1022 1033 1050 1064 1120 1128 1136 1147 1154 1214 1217 1220 1222 1309 1316 1340 1342 1355 1356 1369 1387 1389 1393 1417 1419 1421 1422 1427 1436 1438 1448 1476 1503 2609 2698 2732 2911 2911 2944 2966 2979 2983 2993 3003 3025 3059 3101 3102 3104 3114 3117 3120 3149"}}, "notes": ["Zr(CH3O)(MeCp)2(CH3)* is taken as it lands from the gas, with no full bond from its Zr to the slab. A form with one may be much lower, and may be the one in which it lands on another face.", "Whatever has over nine atoms other than H is in a wider cell than the rest. Each energy is taken against its own cell's clean slab."], "run_times": ["a search for a fragment's poses with the learned potential PET-MAD (126 atoms): 1,315 s on 16 vCPUs (Intel Xeon).", "a search for a step's saddles with the learned potential PET-MAD (127 atoms): 4,975 s on 16 vCPUs (Intel Xeon).", "rev-vdW-DF2 search for a saddle and its ends in our DFT code, with the learned potential PET-MAD choosing the steps (127 atoms): 19,293 s on 16 vCPUs (Intel Xeon).", "rev-vdW-DF2 relaxation of a slab in our DFT code (90 atoms): 52 s on 16 vCPUs (AMD EPYC).", "rev-vdW-DF2 single point on a slab in our DFT code, with a search for lower electronic states, 3 runs (90 to 127 atoms): 37 to 496 s each on 16 vCPUs (AMD EPYC, Intel Xeon).", "r²SCAN+rVV10 single point on a slab in our DFT code, with a search for lower electronic states, 2 runs (90 to 127 atoms): 193 to 319 s each on 16 vCPUs (Intel Xeon).", "optB88-vdW single point on a slab in our DFT code, with a search for lower electronic states, 2 runs (90 to 127 atoms): 37 to 46 s each on 16 vCPUs (AMD EPYC).", "RPBE single point on a slab in our DFT code, with a search for lower electronic states, 2 runs (90 to 127 atoms): 24 to 56 s each on 16 vCPUs (AMD EPYC, Intel Xeon).", "searches for saddles and their ends with a learned potential, and not DFT (127 atoms): 35 s on one shared H100.", "rev-vdW-DF2 relaxation of a held top in our DFT code, with the learned potential PET-MAD choosing the steps (127 atoms): 319 s on 16 vCPUs (Intel Xeon).", "rev-vdW-DF2 force constants of an adsorbate by finite differences in our DFT code, 7 runs (127 atoms): 729 to 2,448 s each on 16 vCPUs (AMD EPYC, Intel Xeon)."]}